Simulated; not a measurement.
{"formula": "CsGeB3O7", "space_group": "Pna2_1", "property": "the gap in a hybrid made for molecules, with unscreened exchange at long range", "method": {"name": "a long-range corrected hybrid, starting from the crystal as relaxed in r²SCAN", "program": "dft", "settings": {"hybrid": "LC-wPBE"}, "run_in": "LC-ωPBE", "as_run": ["The DFT code calculated the crystal as relaxed in r²SCAN, with no atom moved, in LC-ωPBE, which has no exact exchange at short range and 100% at long range, on PBE."], "in_general": "CAM-B3LYP (Yanai et al., 2004) and LC-ωPBE (Vydrov and Scuseria, 2006) lack a crystal's screening. Spin–orbit coupling and zero-point motion are left out. Allowing for those, in our tests CAM-B3LYP's gaps were 1 to 3 eV too wide in semiconductors and main-group oxides, and LC-ωPBE's 4 to 5, reaching 5 and 7 with partly filled d shells. CAM-B3LYP was within about 1 eV in alkali halides and alkaline-earth fluorides. The DFT code gives the levels and the moments. Our own scripts find the band edges, taking levels between the k-mesh's points from a like hybrid of shorter range."}, "notes": ["The DFT code calculated the crystal as relaxed in r²SCAN, with no atom moved, in LC-ωPBE, which has no exact exchange at short range and 100% at long range, on PBE."], "values": {"band_gap_by_LC-ωPBE_in_eV": 12.48}, "structure": {"cell": {"a": 9.58, "b": 9.855, "c": 7.018}, "sites": [["Cs", "4a", 0.0035, 0.1723, 0], ["Ge", "4a", 0.2275, 0.3891, 0.4876], ["B", "4a", 0.0411, 0.718, 0.9531], ["B", "4a", 0.1517, 0.5644, 0.1919], ["B", "4a", 0.1733, 0.509, 0.8612], ["O", "4a", 0.0744, 0.6741, 0.1477], ["O", "4a", 0.0932, 0.6159, 0.8129], ["O", "4a", 0.1043, 0.8507, 0.9147], ["O", "4a", 0.1095, 0.2625, 0.4307], ["O", "4a", 0.1856, 0.5459, 0.3802], ["O", "4a", 0.1997, 0.4767, 0.0523], ["O", "4a", 0.2356, 0.4222, 0.7346]], "relaxed_in": "r²SCAN", "starting_structure": "a measured one from the Crystallography Open Database"}, "notes_on_the_results": {"notes": ["Band gap (LC-ωPBE): 12.48 eV, direct, at Γ. r²SCAN's own gap is 5.52 eV, and direct."]}, "run_times": {"this_calculation": ["LC-ωPBE single point (48 atoms, 12 k-points): 2.4 min on 32 vCPUs (Intel Xeon).", "The DFT code, double-range-separated hybrid single point with band energies (48 atoms, 12 k-points, bands at 6 k-points): 4.3 min on 32 vCPUs (Intel Xeon).", "Together these used 3.6 vCPU-hours."]}}